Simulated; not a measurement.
{"formula": "Rb2NaInF6", "space_group": "Fm-3m", "property": "refractive index and optical absorption", "method": {"name": "r²SCAN by independent particles, moved to HSE06's gap, without excitons, local fields, phonons or spin–orbit coupling", "program": "dft", "known_error": "In our tests on 54 crystals with direct gaps over 1.2 eV, it missed the refractive index measured below the gap by 3% on average, while Abbe numbers were about a quarter too high, and absorption near the edge was often only half the measured."}, "notes": ["The onsets rest on HSE06's gap, which is too narrow in such halides, and leave out excitons, which lower a real edge and so take back part of that error. In our tests on five, that gap lay from 1.5 eV under the measured edge of absorption to 0.3 above it.", "The remaining notes are on the crystal's structure and ground state.", "The gap of a halide in r²SCAN is typically 25 to 35% too narrow, by our tests."], "values": {"refractive_index_at_long_wavelengths": 1.44, "electronic_permittivity": 2.09, "refractive_index_at_589_nm": 1.45, "abbe_number": 95, "onset_of_direct_absorption_at_1_per_μm_eV": 8.06, "onset_above_band_gap_eV": 0.28, "onset_of_direct_absorption_at_10_per_μm_eV": 8.4, "direct_absorption_at_589_nm_per_μm": 0, "efficiency_of_an_ideal_solar_cell_0.5_μm_thick_by_direct_absorption_percent": 0.0}, "structure": {"cell": {"a": 8.658}, "sites": [["Rb", "8c", 0.25, 0.25, 0.25], ["Na", "4a", 0, 0, 0], ["In", "4b", 0.5, 0.5, 0.5], ["F", "24e", 0.2602, 0, 0]], "relaxed_in": "r²SCAN", "starting_structure": "a calculated one from the Materials Project"}, "ground_state": {"method": "r²SCAN", "program": "dft", "energy_above_hull_meV_per_atom": 0, "magnetic_order": "none"}, "notes_on_the_results": {"notes": ["Every transition is moved up by 1.32 eV, which makes the least direct gap 7.80 eV, as in HSE06. The band gap in HSE06 is 7.78 eV, and without phonons nothing is absorbed between the two.", "The transition across r²SCAN's least direct gap, at Γ, is forbidden or nearly so: its Kane energy 2|p|²/m is under 0.01 eV. The first transition at that point whose mean Kane energy is 1 eV or more lies 0.27 eV higher.", "Up to 15 eV, the mean ε₂, smoothed by 0.1 eV, has peaks of 1.2 at 9.7 eV, 1.7 at 11.4 eV and 1.7 at 13.0 eV."]}, "run_times": {"this_property": ["HSE06 single point with band energies (10 atoms, 3×3×3 k-mesh, bands at 3 k-points): 7 s on 16 vCPUs (AMD EPYC).", "r²SCAN single point with independent-particle optics (10 atoms, 5×5×5 k-mesh, 78 bands, k·p interpolation between the k-points): 22 s on 4 vCPUs (Intel Xeon).", "r²SCAN single point with independent-particle optics (10 atoms, 5×5×5 k-mesh, 1 k-point for the optics, 23 empty bands): 6 s on 4 vCPUs (AMD EPYC).", "Together these used 3.7 vCPU-minutes."]}}